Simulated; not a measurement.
{"formula": "CsLi2BS3", "space_group": "Pnma", "property": "lattice thermal conductivity", "of": {"temperature_K": 600}, "method": {"name": "the phonons' Boltzmann equation with three-phonon, four-phonon and isotope scattering, and wave-like tunnelling between branches, on forces from r²SCAN", "program": "The DFT code, phono3py 4.13 and FourPhonon 1.3, with our own scripts for the force constants", "known_error": "In our tests near 300 K, some in PBEsol, crystals that were too anharmonic for this method or had imaginary modes came out at 0.3 to 4 times the measured value."}, "notes": ["Wavevectors q are in the reciprocal axes of the conventional cell.", "The remaining notes are on the crystal's structure and ground state.", "The gap in r²SCAN is typically 20 to 30% too narrow, by our tests."], "caution": "Some of these results are doubtful; see the notes after them.", "values": {"conductivity_W_per_m_K": null}, "structure": {"cell": {"a": 10.023, "b": 8.005, "c": 8.074}, "sites": [["Cs", "4c", 0.0053, 0.25, 0.0578], ["Li", "8d", 0.1319, 0.038, 0.5356], ["B", "4c", 0.3316, 0.25, 0.846], ["S", "4c", 0.4596, 0.25, 0.0106], ["S", "8d", 0.23, 0.549, 0.2749]], "relaxed_in": "r²SCAN", "starting_structure": "a measured one from the Crystallography Open Database"}, "ground_state": {"method": "r²SCAN", "program": "dft", "energy_above_hull_meV_per_atom": 0, "magnetic_order": "none"}, "notes_on_the_results": {"notes": ["The conductivity isn't settled, since at 600 K the calculated widths of its phonons are on average 15.0% of their frequencies, counting none as over 100%, and we trust this perturbation theory only up to 8%. Without four-phonon scattering, whose calculated rates are unsure once they are so high, the mean width would be 6.4%. The fitted force constants give no imaginary phonon.", "The solution itself came to 0.44 W/(m K), as a mean over directions. That and the figures below may be far off, and count as no values. In our tests, crystals that were too anharmonic mostly came out at 0.4 to 0.9 times their measured conductivities, but CuI at 4 times. The force constants were fitted to the forces in 50 randomly displaced supercells, with Born charges found by perturbation theory with r²SCAN.", "By direction, the solution came to 0.41 W/(m K) along a, 0.49 along b and 0.42 along c.", "The heat capacity is 1.69 MJ/(m³ K). In displacements as large as classical thermal motion's, the cubic forces are 28% of the harmonic ones. The strongest bonds set that figure, which says little of a loosely held atom. Over all the modes, most of which carry little heat, the phonons' widths are on average 15.0% of their frequencies, and would be 6.4% without four-phonon scattering. Four-phonon collisions make 33% of the scattering of those that carry the heat.", "Half of the heat is carried by phonons below 45 cm⁻¹, and nine tenths below 276, in a spectrum that reaches 898 and whose widest gap runs from 484 to 792. Half is carried by free paths of over 0.90 nm, in modes that hold 2.2% of the heat capacity. Half is carried by phonons that are faster than 1.4 km/s, and half by those that live longer than 0.74 ps. These medians follow whichever modes still carry the heat, so more scattering can raise them.", "By frequency, in steps of 50 cm⁻¹ from zero, the shares of the heat are 52, 10, 16, 5, 1, 8, 3 and 2%, with 3% above 400. By branch, counted from the lowest at each wavevector, the first 6 carry 19, 15, 12, 1, 1 and 1%, and the other 78 together 51%.", "These are the 8 modes with the largest shares of the heat on this mesh of 245 wavevectors, each with its number of equivalent wavevectors, its frequency, speed and lifetime, and their joint share: branch 3 at q = (1/5, 0, 0), ×2, 22 cm⁻¹, 3.0 km/s, 6.3 ps, 3.7%; branch 1 at q = (1/5, 1/7, 1/7), ×8, 19 cm⁻¹, 1.7 km/s, 6.5 ps, 3.4%; branch 3 at q = (0, 0, 1/7), ×2, 24 cm⁻¹, 3.7 km/s, 3.5 ps, 2.7%; branch 1 at q = (1/5, 0, 1/7), ×4, 15 cm⁻¹, 1.6 km/s, 9.4 ps, 2.4%; branch 1 at q = (1/5, 1/7, 0), ×4, 17 cm⁻¹, 1.8 km/s, 6.8 ps, 2.3%; branch 2 at q = (0, 0, 1/7), ×2, 15 cm⁻¹, 2.5 km/s, 6.2 ps, 2.1%; branch 2 at q = (1/5, 0, 0), ×2, 17 cm⁻¹, 2.3 km/s, 5.5 ps, 1.9%; branch 3 at q = (0, 1/7, 1/7), ×4, 29 cm⁻¹, 2.8 km/s, 2.4 ps, 1.9%. The modes nearest Γ also stand for the longer waves that the mesh misses, so their shares, and those of the lowest frequencies, depend on the mesh. The four-phonon rates are sampled at random, so the lifetime and share of a mode that is scattered mostly that way can be far off.", "It would be 24% higher without four-phonon scattering, 1% higher with one isotope of each element, and the same by relaxation times, which treat every collision as resisting the flow. Tunnelling between modes gives 63% of it, or 0.27 W/(m K), which is left out of the shares of the heat above. Our own correction for the longest sound waves, which phono3py's mesh samples poorly, gives 5% of the conductivity. In grains of 100 nm, whose walls scatter every phonon, it is 0.43 W/(m K), or 98% as much. That includes 0.27 W/(m K) of tunnelling, which was calculated again with the walls' scattering added to the modes' widths. Of the heat in those grains, tunnelling aside, half is carried below 54 cm⁻¹ and nine tenths below 282, and the lowest three branches carry 43%. With tunnelling, the conductivity within such a grain is 0.40 W/(m K) along a, 0.49 along b and 0.41 along c. Tunnelling isn't calculated again for the mean values without four-phonon scattering and with one isotope of each element, but is held at 0.27 W/(m K).", "By the fitted force constants, the lowest optical mode at Γ is 32 cm⁻¹, moving the atoms mostly along b, with 98% of its kinetic energy on Cs; and the lowest mode of the waves that double the cell, at q = (1/2, 0, 0), is 27 cm⁻¹, moving the atoms mostly along b, with 92% of its kinetic energy on Cs. Under 40 cm⁻¹ the fit can be off by tens of cm⁻¹, and can hide a weak instability. A mode can be low because its atoms are heavy, so these shares needn't show which atom is held most loosely.", "At 600 K its phonons are strongly damped. Heat then also shifts their frequencies, which is left out, and can change the value by a third or more.", "A separate calculation of its harmonic spectrum, by frozen waves, found no imaginary mode at its own wavevectors."]}, "run_times": {"this_property": ["Drawing of randomly displaced supercells: 2 s on 4 vCPUs (Intel Xeon).", "r²SCAN single point, 54 runs: from 10 s (84 atoms, 4 k-points) to 38 s (140 atoms, 2×2×2 k-mesh) on 16 vCPUs (AMD EPYC), summing to 17 min.", "r²SCAN DFPT permittivity and Born charges with their ground state (28 atoms, 3×3×3 k-mesh, further k-points of its own for the field's response): 28 s on 16 vCPUs (AMD EPYC).", "phono3py and FourPhonon, phonon Boltzmann transport with three-phonon scattering and randomly sampled four-phonon processes, after a fit of force constants to given forces (28 atoms, 245 three-phonon q-points): 4.9 min on 16 vCPUs (Intel Xeon).", "Together these used 6.0 vCPU-hours."]}}